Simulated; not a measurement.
{"formula": "RbTl2In3F12", "space_group": "R-3m", "property": "refractive index and optical absorption", "method": {"name": "r²SCAN by independent particles, moved to HSE06's gap, without excitons, local fields, phonons or spin–orbit coupling", "program": "dft", "known_error": "In our tests on 54 crystals with direct gaps over 1.2 eV, it missed the refractive index measured below the gap by 3% on average, while Abbe numbers were about a quarter too high, and absorption near the edge was often only half the measured."}, "notes": ["If p, d or f levels of Tl form a band edge, spin–orbit coupling mixes them, which can brighten a weak or forbidden transition, though not one that parity forbids, and can shrink the spread between polarisations.", "The onsets rest on HSE06's gap, which is too narrow in such halides, and leave out excitons, which lower a real edge and so take back part of that error. In our tests on five, that gap lay from 1.5 eV under the measured edge of absorption to 0.3 above it.", "In our tests on five halides of Tl or Pb, HSE06's gap with the coupling was 0.4 to 1.0 eV narrower than the measured one.", "Coordinates of k are in the reciprocal axes of the conventional cell.", "The remaining notes are on the crystal's structure and ground state.", "Without spin–orbit coupling, the gap in r²SCAN of a halide of Tl or Pb is typically about 10% too narrow."], "values": {"refractive_index_at_long_wavelengths": 1.56, "electronic_permittivity": 2.45, "refractive_index_at_589_nm": 1.59, "refractive_index_at_589_nm_by_polarisation": {"across c": 1.57, "along c": 1.61}, "birefringence_at_long_wavelengths": 0.034, "birefringence_at_589_nm": 0.037, "abbe_number": 38, "onset_of_direct_absorption_at_1_per_μm_eV": 5.36, "onset_above_band_gap_eV": 0.16, "onset_of_direct_absorption_at_10_per_μm_eV": 5.64, "direct_absorption_at_589_nm_per_μm": 0, "efficiency_of_an_ideal_solar_cell_0.5_μm_thick_by_direct_absorption_percent": 0.0}, "structure": {"cell": {"a": 7.96, "c": 18.278}, "sites": [["Rb", "3a", 0, 0, 0], ["Tl", "6c", 0, 0, 0.3681], ["In", "9d", 0.5, 0, 0.5], ["F", "18h", 0.1235, 0.8765, 0.1438], ["F", "18h", 0.1356, 0.8644, 0.725]], "relaxed_in": "r²SCAN", "starting_structure": "a calculated one from the Alexandria database"}, "ground_state": {"method": "r²SCAN", "program": "dft", "energy_above_hull_meV_per_atom": 16, "magnetic_order": "none"}, "notes_on_the_results": {"notes": ["Every transition is moved up by 0.69 eV, which makes the least direct gap 5.28 eV, as in HSE06. The band gap in HSE06 is 5.19 eV, and without phonons nothing is absorbed between the two.", "The transition across r²SCAN's least direct gap, at the zone-boundary point k = (0, 0, 1.5), is forbidden or nearly so: its Kane energy 2|p|²/m is under 0.01 eV. The first transition at that point whose mean Kane energy is 1 eV or more lies 0.08 eV higher.", "Some polarisation reaches 1 per μm at 5.34 eV, and at 5.62 eV all of them do, a spread of 0.28 eV. By axis, it is first reached at 5.62 eV across c and 5.34 eV along c.", "Up to 12 eV, the mean ε₂, smoothed by 0.1 eV, has 5 peaks, of which the lowest in energy and the most prominent are 1.9 at 5.9 eV, 2.3 at 7.2 eV, 2.6 at 8.5 eV and 2.1 at 9.5 eV."]}, "run_times": {"this_property": ["HSE06 single point with band energies (18 atoms, 16 k-points, bands at 3 k-points): 15 s on 16 vCPUs (AMD EPYC).", "r²SCAN single point with independent-particle optics (18 atoms, 4×4×4 k-mesh, 145 bands, k·p interpolation between the k-points): 28 s on 4 vCPUs (AMD EPYC).", "r²SCAN single point with independent-particle optics (18 atoms, 4×4×4 k-mesh, 1 k-point for the optics, 40 empty bands): 10 s on 4 vCPUs (AMD EPYC).", "Together these used 6.5 vCPU-minutes."]}}